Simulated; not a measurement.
{"material": "amorphous As₄₅Te₃₂Se₂₃", "family": "infrared chalcogenide glasses", "design": {"base": "As", "second": "Se", "second_percent": 23, "third": "Te", "third_percent": 32, "fourth": null, "fourth_percent": 0}, "nominal_atomic_percent": {"As": 45.0, "Se": 23.0, "Te": 32.0}, "method": "One cell of this glass, which learned potentials quenched from the melt and DFT then relaxed. One cell's values scatter about the glass's. The melts were cooled under a load, which was chosen to bring six trial glasses near their measured densities. So fast a quench leaves more disorder than a real glass has, and the composition may really crystallise or unmix. VASP then calculated the cells in r²SCAN+rVV10 at one k-point, without spin. A cell counts as relaxed if no force is over 0.15 eV/Å. A learned potential proposes how the ions follow a strain or a field, and directions in which it slides are pinned. That can leave one cell's modulus a fifth too high. The moduli are Voigt's averages, an upper bound. Neighbours are counted within 0.4 Å of the sum of their covalent radii but not across four-membered rings, and their means are over the atoms. The mean bond length averages each kind of bond's median. The formation energy is from the elements' crystals and molecules, whose runs had their own cutoff and k-meshes, with no correction. The electrons' responses are plain r²SCAN's. The spectrum is of independent electrons on a finer mesh, with the empty bands raised by HSE06's shift. Tauc's line is fitted where α is 100,000 to 400,000 per cm. The index is at 1550 nm, from that spectrum alone. The index leaves out the defects' absorption, below the Tauc gap or under 0.25 eV in r²SCAN. A nearly gapless cell's index can be a fifth from the others'.", "check_against_measurements": {"summary": "Against measurements on chalcogenide films and glasses, this method's mean error, and its root-mean-square error in a change, were: density 3% low and 4% (32 cases, and 1 with no value); Young's modulus 14% low and 20% (32 cases); index 7% high and 11% (18 cases); dielectric constant κ 4% high and 24% (8 cases, and 2 with no value); Tauc gap 22% low and 29% (27 cases). Over amorphous materials of all sorts, they were 1% high and 2% for 50 bond lengths, and 1% high and 13% for 53 coordination numbers. Between like materials the Tauc gap did no better than predicting no change. There were too few cases to judge dielectric constant κ. No formation energy or thermal conductivity was compared.", "properties": {"density": {"bar": "met", "least_change_taken_as_resolved": "10%"}, "Young's modulus": {"bar": "missed, with an error in a change of 20%, against a bar of 13% and 44% for predicting no change", "least_change_taken_as_resolved": "22%"}, "refractive index": {"bar": "missed, with an error in a change of 11%, against a bar of 3.5% and 22% for predicting no change", "least_change_taken_as_resolved": "13%"}, "mean bond length": {"bar": "missed, with an error in a change of 2.7% among films, against a bar of 2% and 22% for predicting no change", "least_change_taken_as_resolved": "4%"}, "mean coordination number": {"bar": "missed, with an error in a change of 13% (15% among films), against a bar of 10% and 69% for predicting no change", "least_change_taken_as_resolved": "17%"}}, "failed": {"Tauc gap, between like materials": "an error in a change of 29%, against a bar of 9% and 24% for predicting no change"}}, "atoms_in_the_cell": {"As": 46, "Se": 23, "Te": 33}, "density_g_per_cm3": 5.037, "mean_coordination": 2.471, "mean_bond_length_angstrom": 2.557, "formation_energy_ev_per_atom": 0.07, "refractive_index": 3.718, "tauc_gap_ev": 0.981, "hse06_gap_between_levels_at_gamma_ev": 0.347, "failures": ["It gave no response to a field. Its gap in r²SCAN is under 0.25 eV, which is too narrow for a finite field.", "It gave no elastic constants. The learned potential, which proposes the ions' moves, kept sliding into other minima."], "structure_from_the_learned_potential": {"cubic_cell_side_angstrom": 14.511, "positions_angstrom": {"As": [[9.067, 5.913, 4.204], [10.687, 3.421, 6.419], [9.493, 10.002, 2.396], [1.073, 10.038, 9.555], [7.48, 7.036, 13.272], [4.645, 12.519, 6.09], [6.089, 6.319, 7.451], [7.047, 11.978, 6.496], [12.252, 0.102, 3.596], [11.64, 3.399, 8.728], [8.079, 6.374, 1.107], [3.188, 6.958, 5.438], [7.488, 8.728, 1.698], [7.69, 9.436, 13.836], [14.212, 12.551, 7.613], [11.694, 9.528, 10.978], [0.072, 11.199, 11.536], [12.628, 5.608, 13.985], [3.495, 10.852, 1.614], [1.941, 6.27, 14.116], [1.274, 5.671, 11.766], [1.553, 12.987, 14.472], [12.181, 2.183, 0.573], [4.93, 5.164, 12.724], [13.189, 6.384, 10.252], [6.645, 3.5, 4.348], [0.663, 3.4, 12.494], [1.043, 14.435, 11.081], [13.894, 1.467, 2.295], [8.81, 12.841, 9.94], [8.569, 12.983, 4.777], [4.661, 14.009, 9.57], [13.527, 10.61, 4.621], [8.411, 0.012, 13.237], [5.82, 6.059, 2.053], [3.213, 8.466, 2.256], [3.457, 5.348, 10.724], [5.415, 13.355, 3.21], [2.534, 0.291, 13.016], [2.842, 1.08, 5.533], [9.749, 3.892, 12.591], [6.575, 6.012, 4.43], [1.006, 2.335, 10.285], [14.028, 0.302, 6.643], [9.248, 5.434, 6.663], [0.278, 6.987, 3.488]], "Se": [[13.482, 0.391, 12.192], [12.396, 11.837, 10.696], [7.432, 0.115, 3.379], [0.169, 5.14, 0.763], [7.005, 14.198, 8.968], [10.828, 7.105, 7.211], [11.399, 4.38, 1.179], [0.849, 7.352, 5.834], [7.866, 12.421, 12.088], [1.909, 13.749, 2.272], [12.834, 3.918, 12.192], [4.996, 0.386, 6.335], [9.872, 14.267, 6.367], [4.976, 7.47, 13.4], [10.078, 6.298, 12.678], [5.439, 3.663, 2.231], [3.374, 4.354, 14.355], [5.838, 4.035, 7.873], [3.787, 9.123, 4.499], [3.833, 7.365, 7.687], [0.828, 9.05, 2.31], [1.673, 0.777, 7.622], [8.968, 3.597, 3.511]], "Te": [[1.206, 11.73, 5.632], [3.586, 2.706, 10.48], [13.42, 8.648, 8.837], [2.582, 10.451, 13.662], [5.942, 11.745, 1.192], [10.216, 10.093, 13.639], [14.019, 3.31, 4.172], [8.319, 3.212, 10.454], [6.228, 1.446, 13.154], [11.433, 8.548, 1.384], [10.424, 0.638, 1.764], [2.836, 8.746, 10.993], [13.832, 4.75, 8.284], [4.614, 13.328, 12.188], [10.508, 6.552, 9.807], [12.608, 12.164, 2.64], [3.938, 0.77, 2.147], [8.619, 1.909, 7.021], [6.907, 9.662, 5.209], [13.636, 9.138, 12.825], [12.222, 7.282, 3.975], [9.655, 9.285, 4.94], [12.502, 0.886, 8.703], [9.874, 1.093, 11.263], [3.984, 11.712, 8.572], [8.043, 3.174, 14.491], [8.972, 10.297, 9.119], [6.511, 9.385, 10.1], [3.511, 3.654, 5.707], [2.091, 3.891, 3.307], [13.436, 13.368, 14.314], [11.987, 11.54, 6.595], [6.854, 6.672, 9.97]]}}, "structure_relaxed_by_dft": {"cubic_cell_side_angstrom": 14.617, "positions_angstrom": {"As": [[9.068, 5.949, 4.43], [10.789, 3.42, 6.372], [9.596, 10.104, 2.443], [1.377, 9.967, 9.571], [7.558, 7.095, 13.691], [4.787, 12.706, 6.021], [6.076, 6.062, 7.656], [7.252, 12.323, 6.276], [12.569, 0.005, 3.537], [11.756, 3.408, 8.667], [8.155, 6.471, 1.393], [3.3, 6.961, 5.467], [7.465, 8.839, 1.921], [7.604, 9.53, 14.112], [14.523, 12.485, 7.697], [12.017, 9.758, 10.43], [0.327, 11.037, 11.58], [12.672, 5.644, 14.145], [3.553, 11.036, 1.972], [2.034, 6.131, 14.216], [1.32, 5.72, 11.854], [1.556, 13.489, 0.014], [12.174, 2.157, 0.534], [4.991, 4.994, 12.798], [13.376, 6.402, 10.183], [6.616, 3.578, 4.544], [0.516, 3.444, 12.436], [0.842, 0.071, 11.074], [14.039, 1.502, 2.117], [8.749, 12.874, 10.121], [8.585, 13.29, 4.347], [4.771, 14.153, 9.521], [13.75, 10.633, 4.646], [8.382, 14.486, 13.463], [5.857, 6.081, 2.214], [3.343, 8.562, 2.286], [3.481, 5.288, 10.821], [5.382, 13.662, 3.156], [2.68, 0.954, 12.519], [2.878, 1.11, 5.632], [9.71, 3.898, 12.82], [6.558, 6.115, 4.612], [0.667, 2.404, 10.112], [14.212, 0.164, 6.829], [9.291, 5.379, 6.876], [0.298, 7.007, 3.586]], "Se": [[13.622, 0.547, 12.573], [12.971, 12.015, 10.577], [7.333, 0.411, 3.194], [0.121, 5.078, 0.704], [7.126, 14.478, 9.204], [10.803, 7.176, 7.353], [11.41, 4.378, 1.162], [0.979, 7.416, 5.901], [7.747, 12.462, 12.245], [1.835, 13.811, 2.388], [12.822, 4.106, 12.175], [5.086, 0.459, 6.368], [10.026, 14.428, 5.931], [4.978, 7.296, 13.472], [9.867, 6.356, 12.88], [5.479, 3.658, 2.393], [3.412, 4.158, 14.406], [5.631, 3.804, 8.095], [3.989, 9.102, 4.538], [3.926, 7.305, 7.744], [0.913, 9.035, 2.366], [1.79, 0.647, 7.737], [8.942, 3.673, 3.647]], "Te": [[1.292, 11.917, 5.526], [3.406, 2.61, 10.419], [13.812, 8.662, 8.684], [2.373, 10.979, 14.27], [5.968, 11.905, 1.266], [10.14, 10.054, 13.779], [14.038, 3.241, 4.079], [8.406, 3.084, 10.687], [6.302, 1.446, 13.404], [11.398, 8.574, 1.34], [10.571, 0.629, 1.92], [3.009, 8.603, 11.129], [13.859, 4.827, 8.082], [4.412, 13.61, 12.099], [10.712, 6.736, 9.926], [12.797, 12.121, 2.636], [3.778, 0.854, 2.098], [8.853, 1.783, 7.057], [7.085, 9.892, 5.29], [13.456, 9.048, 12.538], [12.384, 7.441, 4.077], [9.858, 9.422, 4.993], [12.662, 0.935, 8.852], [9.99, 1.055, 11.627], [4.239, 11.812, 8.535], [8.049, 3.163, 0.161], [8.58, 10.439, 9.194], [6.152, 9.321, 10.195], [3.424, 3.695, 5.806], [2.021, 3.88, 3.359], [13.577, 13.237, 14.306], [12.275, 11.534, 6.675], [7.022, 6.718, 10.072]]}}, "run_times": ["melt and quench on a learned NEP in LAMMPS, and an anneal on PET-MAD-S 1.6, 6 runs (98 to 102 atoms): 1,203 to 1,351 s each on 4 vCPUs (AMD EPYC).", "r²SCAN+rVV10 relaxation in VASP, 6 runs (98 to 102 atoms): 671 to 2,013 s each on 16 vCPUs (AMD EPYC).", "r²SCAN response to a field in VASP, 3 runs (98 to 102 atoms): 2,741 to 3,419 s each on 16 vCPUs (AMD EPYC).", "r²SCAN+rVV10 force constants in VASP, 3 runs (98 to 102 atoms): 810 to 1,864 s each on 16 vCPUs (AMD EPYC).", "r²SCAN+rVV10 elastic constants in VASP, 5 runs (98 to 102 atoms): 997 to 1,926 s each on 16 vCPUs (AMD EPYC).", "HSE06 levels in VASP, 4 runs (98 to 102 atoms): 201 to 354 s each on 16 vCPUs (AMD EPYC).", "r²SCAN optical spectrum in VASP, 4 runs (98 to 102 atoms): 667 to 798 s each on 16 vCPUs (AMD EPYC).", "r²SCAN response to a field in VASP, with no result: 131 s on 16 vCPUs (AMD EPYC).", "r²SCAN+rVV10 elastic constants in VASP, with no result: 325 s on 16 vCPUs (AMD EPYC)."]}